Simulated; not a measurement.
{"formula": "CsBr", "space_group": "Pm-3m", "property": "Seebeck coefficient against doping and temperature", "of": {"carriers": "electrons"}, "method": {"name": "Boltzmann equation at a constant relaxation time, on r²SCAN's bands with spin–orbit coupling and without rVV10", "program": "The DFT code and BoltzTraP2 26.3.1", "known_error": "In our only tests with gaps over 1 eV in r²SCAN, on three oxides and TiCoSb, whose gaps reach 2.2 eV, it fell short of all 14 measured coefficients, typically by a third."}, "notes": ["BoltzTraP2 interpolated the bands from 82 k-points that symmetry leaves distinct, and misses further points near the edges by about 1 meV.", "Each mass is that of one parabolic band with as many electrons and the same conductivity or Seebeck coefficient.", "While one sign of carrier conducts, the coefficient depends on how the relaxation time changes with energy, and not on its length. The second set of values has scattering in proportion to the density of states, which in doped crystals missed measurements by more, nearly always falling short, and sometimes had the wrong sign.", "Doping only moves the Fermi level in the static crystal's bands, which is crude at 10²¹ per cm³. Phonon drag and polarons are left out, and whether the crystal can be so doped or so heated isn't calculated.", "The remaining notes are on the crystal's structure and ground state.", "The gap of a halide in r²SCAN+rVV10 is typically 25 to 35% too narrow, by our tests."], "caution": "Some of these results are doubtful; see the notes after them.", "structure": {"cell": {"a": 4.261}, "sites": [["Cs", "1a", 0, 0, 0], ["Br", "1b", 0.5, 0.5, 0.5]], "relaxed_in": "r²SCAN+rVV10", "starting_structure": "a measured one from the Crystallography Open Database"}, "values": {"net_doping_per_cm3": [1e+18, 1e+19, 1e+20, 1e+21], "seebeck_coefficient_microvolt_per_K": {"300 K": [-510, -314, -136, -35], "600 K": [-600, -403, -212, -69], "900 K": [-654, -456, -262, -103]}, "seebeck_coefficient_with_scattering_by_density_of_states_microvolt_per_K": {"300 K": [-460, -266, -101, -20], "600 K": [-552, -355, -170, -39], "900 K": [-604, -406, -214, -58]}, "conductivity_over_relaxation_time_1e18_per_ohm_m_s": {"300 K": [0.053, 0.53, 5.3, 50], "600 K": [0.052, 0.52, 5.2, 49], "900 K": [0.052, 0.51, 5.1, 49]}, "fermi_level_above_the_conduction_band_bottom_eV": {"300 K": [-0.09, -0.02, 0.06, 0.31], "600 K": [-0.23, -0.11, 0.03, 0.3], "900 K": [-0.39, -0.21, -0.02, 0.29]}, "conductivity_mass_in_electron_masses": {"300 K": [0.53, 0.53, 0.53, 0.57], "600 K": [0.54, 0.54, 0.54, 0.57], "900 K": [0.55, 0.55, 0.55, 0.58]}, "seebeck_mass_in_electron_masses": {"300 K": [1.1, 1.1, 1.1, 1.2], "600 K": [1.1, 1.1, 1.1, 1.2], "900 K": [1.2, 1.2, 1.2, 1.2]}, "highest_power_factor_over_relaxation_time_1e10_W_per_m_K2_s": {"300 K": 9.8, "600 K": 27, "900 K": 51}, "doping_at_that_power_factor_per_cm3": {"300 K": 1e+20, "600 K": 3e+20, "900 K": 1e+21}, "seebeck_coefficient_at_that_power_factor_microvolt_per_K": {"300 K": -131, "600 K": -132, "900 K": -103}, "gap_of_these_bands_eV": 5.2}, "ground_state": {"method": "r²SCAN+rVV10", "program": "dft", "energy_above_hull_meV_per_atom": 0, "magnetic_order": "none"}, "notes_on_the_results": {"notes": ["The bands have a gap of 5.20 eV, against a gap of 5.38 eV without spin–orbit coupling.", "Within 0.3 eV of their bottom, the conduction bands have minima at Γ (one valley, shared by 3 bands).", "The highest power factor is sought among the dopings of 10¹⁷ to 10²¹ per cm³ that give the coefficient the carriers' own sign, and leave the Fermi level within 0.5 eV of the gap. At 900 K it is still rising at one of those limits.", "The remaining notes are on the crystal's structure and ground state.", "Only estimates put some other structures of this formula higher, so one may still be lower. They rest on stored DFT results in the DFT code's r²SCAN, shifted by a fit to the scale of the DFT code's r²SCAN+rVV10. Only the shift depends on structures that a learned potential relaxed."]}, "run_times": {"this_property": ["r²SCAN single point, 2 runs (2 atoms): 4 s (108 k-points) and 5 s (500 k-points) on 4 vCPUs (AMD EPYC).", "r²SCAN single point with band energies, 2 runs (2 atoms, 108 k-points): 4 s (bands at 2 k-points) and 5 s (bands at 48 k-points) on 4 vCPUs (AMD EPYC).", "r²SCAN+SOC single point with band energies, 3 runs (2 atoms, 108 k-points): from 4 s (bands at 28 k-points) to 6 s (bands at 67 k-points) on 4 vCPUs (AMD EPYC), summing to 15 s.", "BoltzTraP2, band interpolation and Boltzmann transport (2 atoms, 6 bands, 82 irreducible k-points): 7 s on 4 vCPUs (Intel Xeon).", "BoltzTraP2, band interpolation and search for valleys (2 atoms, 6 bands, 82 irreducible k-points): 2 s on 4 vCPUs (Intel Xeon).", "Together these used 2.8 vCPU-minutes."]}}